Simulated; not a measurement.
{"material": "amorphous SiO₂/largely crystalline HfO₂ with an oxide layer of 75% Gd and 25% Ca", "family": "dipole layers between amorphous silica and largely crystalline hafnia", "design": {"dopant": "Gd", "codopant": "Ca", "share": 25}, "added_cations_1e14_per_cm2": {"Ca": 1.81, "Gd": 5.44}, "method": "Learned potentials made this structure. NEP89 quenched the two films, and PET-MAD relaxed them, and then, with every mass set to 25 u, melted the middle of the stack at 5000 K, held it at 3200 K for 4.5 ps, cooled it to 1400 K in 9 ps and then to 100 K, and relaxed it. r²SCAN in VASP at 420 eV (PAW, Γ point, dipole correction) then relaxed it for up to 12 steps, towards 0.12 eV/Å. Atoms tagged 0 stayed where the potentials put them, and those tagged 2 moved as one body. A threshold shift is the vacuum step of a blank, which is the same stack with a layer of HfO₂, less this stack's. The learned potential is poor for open 4f shells, so it melted Y in place of Gd, and only the DFT relaxation tells the two apart. There Gd is trivalent, with its 4f electrons held in the core, so their levels are left out of the gap. Our DFT code has no PAW file of Eu, Gd or Yb with 4f in the core, so VASP calculated these cells. The undoped ones are our DFT code's.", "check_against_measurements": "This method missed its check: for six elements, differences between mean shifts were 0.32 V off, where 0.25 was allowed and predicting no change gives 0.44. That supports a large change's direction, and not its size. The other quantities are unchecked. No measured shift was compared for Ca. Measured with Gd alone, in other stacks: about −0.35 V from a cap of unknown dose, though +0.11 V without the gate's silicon overlayer (Caraveo-Frescas et al., Applied Physics Letters, 2012).", "limits": "There is no silicon channel, gate metal or fixed charge, and the layer was put at the interface by hand. The potentials have no explicit long-range electrostatics. PET-MAD's energies favour large dipoles more than r²SCAN's do, so it probably exaggerates differences between layers. The slab's free faces can set its gap. The melt's height is fixed by an assumed volume for each oxide, which the added thickness mostly repeats.", "note": "This is one small glass. Its step scatters from glass to glass by 0.6 to 1.2 V, depending on the layer, so only the mean of many is a prediction. A state's shares are of its weight inside VASP's PAW spheres, and another division would give other shares.", "zero_of_the_shifts": "The blank only adds HfO₂ to HfO₂, which should shift nothing, yet its vacuum step lies 0.26 ± 0.05 V from that of the stack with no layer, for an unknown cause. So the zero of these shifts is unsure by about that much, and those from the blank were mostly more negative than the measured ones.", "threshold_shift_of_all_cells_V": {"mean": -0.67, "standard_error": 0.079, "cells": 127, "mean_from_the_stack_with_no_layer": -0.409}, "r2SCAN": {"vacuum_step_hafnia_less_silica_eV": 1.093, "slab_gap_eV": 3.953, "highest_filled_state_shares": {"Si": 0.0, "O": 0.91, "Hf": 0.05, "Gd": 0.04, "Ca": 0.0}, "lowest_empty_state_shares": {"Si": 0.31, "O": 0.52, "Hf": 0.02, "Gd": 0.1, "Ca": 0.06}, "threshold_shift_V": -1.489, "largest_force_left_eV_per_angstrom": 0.109, "dopants": {"Ca": {"effective_coordination_number": 4.59, "oxygen_bond_angstrom": 2.326, "share_of_its_oxygens_on_Si": 0.67, "share_of_its_oxygens_on_Hf": 0.44}, "Gd": {"effective_coordination_number": 5.09, "oxygen_bond_angstrom": 2.286, "share_of_its_oxygens_on_Si": 0.43, "share_of_its_oxygens_on_Hf": 0.68}}, "Si_O_Si_bridges": 40, "oxygens_on_one_Si": 16, "O_O_bonds": 0}, "structure_from_the_learned_potentials": {"cell_angstrom": [10.5, 10.5, 30.0], "elements": "Si O O Si Si Si Si O O Si Si O Si O O O O O O Si O O Si O O O O Si O Si O Si O O O O O O Si O O O Si O Si O Si Si O Si O Si Si O O Si O O O O O O O Si O Si O O O O O O O O O O Hf O O O O O O Hf Hf O Hf Hf Hf Hf O Hf O O Hf Hf Hf O O O O O O Hf Hf O O O O O O O Hf O O Hf O O O O O Hf O Hf O O O O O O O Hf O Hf O Hf Hf O O O Hf O Hf Hf O Gd Gd Ca O Gd Gd O O O O O Gd O Gd Ca O O O", "tags": "1110011111001010100011011001101010001010101110000111001010011011011101011112112112111111121112112111212211211121221112212111221212211211211122111111111111111111111", "positions_angstrom": [[8.723, 2.116, 15.753], [6.138, 5.841, 12.149], [3.573, 6.03, 12.704], [3.596, 3.694, 6.678], [5.059, 10.08, 8.497], [8.777, 3.908, 11.793], [4.508, 3.809, 14.569], [9.812, 9.786, 12.208], [9.058, 2.785, 12.948], [3.476, 10.266, 13.918], [6.963, 6.134, 8.265], [6.933, 4.547, 8.555], [0.372, 9.982, 11.016], [4.485, 0.013, 5.287], [5.454, 4.996, 15.108], [4.47, 0.942, 7.801], [3.329, 1.227, 13.14], [0.477, 1.61, 7.944], [4.698, 9.013, 7.35], [1.615, 8.083, 7.136], [4.864, 3.696, 12.954], [10.272, 5.908, 9.41], [4.222, 6.594, 6.63], [10.011, 3.7, 10.782], [7.492, 3.498, 10.939], [10.227, 4.294, 7.287], [6.672, 10.283, 8.664], [4.984, 9.567, 11.462], [8.733, 5.379, 12.42], [5.058, 1.201, 6.284], [0.524, 7.237, 13.488], [3.952, 9.093, 5.886], [9.998, 0.013, 9.751], [4.401, 7.62, 5.35], [2.312, 8.982, 5.927], [0.42, 6.954, 7.064], [4.77, 10.291, 14.902], [8.428, 6.353, 7.562], [4.195, 3.319, 9.781], [5.656, 6.439, 7.373], [1.224, 2.613, 12.739], [4.059, 3.789, 8.225], [2.357, 1.729, 11.955], [3.165, 2.492, 10.746], [7.046, 3.179, 9.423], [4.502, 2.638, 5.833], [7.608, 0.792, 7.765], [0.862, 3.185, 7.762], [8.03, 2.126, 8.636], [6.618, 7.151, 11.267], [8.864, 9.128, 14.834], [0.604, 4.733, 10.247], [9.959, 5.845, 7.803], [2.048, 3.235, 6.661], [1.597, 0.498, 11.256], [10.395, 0.1, 8.198], [7.073, 6.855, 9.731], [1.39, 3.783, 9.188], [3.802, 5.15, 6.029], [4.368, 9.94, 9.962], [6.207, 10.375, 12.006], [8.996, 0.065, 7.336], [0.263, 4.425, 14.327], [4.7, 5.05, 12.105], [0.916, 9.347, 7.937], [10.494, 2.943, 13.751], [5.598, 2.513, 9.721], [5.235, 7.968, 11.096], [6.688, 1.162, 6.449], [1.307, 5.598, 11.398], [2.917, 7.122, 7.545], [7.708, 7.903, 12.161], [4.068, 0.151, 20.649], [3.088, 6.781, 18.01], [9.587, 9.544, 19.988], [6.951, 0.192, 24.713], [9.711, 5.058, 16.727], [9.817, 9.279, 17.256], [8.881, 5.969, 23.073], [8.746, 4.745, 18.484], [0.878, 4.024, 17.164], [10.145, 3.928, 22.332], [4.076, 1.032, 17.617], [10.326, 0.355, 18.504], [1.827, 5.689, 13.811], [6.417, 7.925, 20.185], [2.882, 10.45, 18.949], [7.368, 6.094, 19.629], [0.465, 2.367, 21.201], [5.479, 5.769, 23.582], [9.037, 7.037, 20.72], [5.828, 2.196, 21.681], [6.805, 4.106, 19.992], [3.791, 9.36, 23.541], [4.374, 7.198, 19.49], [0.097, 5.851, 21.759], [7.818, 7.547, 22.367], [1.469, 3.736, 20.113], [6.321, 2.732, 17.572], [4.37, 2.77, 20.313], [6.863, 4.77, 24.556], [3.432, 4.02, 17.613], [0.583, 7.47, 22.837], [5.711, 9.811, 23.522], [7.89, 8.452, 16.454], [6.764, 9.99, 17.327], [7.625, 2.635, 22.623], [6.527, 6.046, 21.8], [3.694, 5.222, 19.916], [3.579, 7.756, 21.173], [2.203, 2.432, 22.458], [5.732, 5.908, 18.42], [2.955, 0.504, 22.285], [6.277, 7.839, 23.693], [8.993, 1.65, 17.302], [1.907, 5.257, 18.515], [1.483, 1.08, 17.766], [6.596, 0.224, 21.905], [4.837, 4.056, 22.559], [2.327, 6.859, 15.239], [3.724, 6.5, 24.085], [3.123, 4.034, 21.504], [6.811, 1.562, 19.916], [10.205, 7.804, 18.853], [8.76, 9.226, 22.984], [10.104, 0.76, 22.428], [1.483, 0.69, 20.474], [9.116, 2.356, 24.662], [4.335, 9.029, 18.631], [2.052, 5.595, 22.05], [4.671, 1.246, 23.109], [5.034, 3.892, 18.768], [0.791, 6.394, 19.889], [8.393, 0.884, 23.543], [6.442, 7.554, 15.428], [10.394, 9.404, 21.836], [8.517, 4.011, 23.758], [9.615, 1.942, 19.737], [1.337, 9.149, 18.797], [8.453, 3.729, 15.712], [2.674, 7.628, 22.84], [1.67, 9.559, 22.589], [7.954, 2.792, 18.853], [5.647, 0.958, 16.348], [7.51, 1.264, 15.084], [7.984, 10.262, 13.278], [7.338, 5.879, 14.359], [2.844, 7.457, 11.067], [0.442, 6.601, 17.367], [9.856, 7.311, 11.788], [2.466, 2.522, 16.454], [10.218, 1.889, 14.981], [2.123, 9.856, 14.671], [8.934, 6.558, 15.632], [8.272, 7.365, 18.198], [4.366, 4.774, 10.539], [6.122, 10.002, 19.604], [2.915, 4.122, 14.709], [0.638, 8.378, 15.38], [4.394, 6.794, 16.161], [3.755, 9.321, 12.535], [0.944, 8.493, 10.717], [4.611, 2.436, 15.369]]}, "structure_after_r2SCAN": {"cell_angstrom": [10.5, 10.5, 30.0], "elements": "Si O O Si Si Si Si O O Si Si O Si O O O O O O Si O O Si O O O O Si O Si O Si O O O O O O Si O O O Si O Si O Si Si O Si O Si Si O O Si O O O O O O O Si O Si O O O O O O O O O O Hf O O O O O O Hf Hf O Hf Hf Hf Hf O Hf O O Hf Hf Hf O O O O O O Hf Hf O O O O O O O Hf O O Hf O O O O O Hf O Hf O O O O O O O Hf O Hf O Hf Hf O O O Hf O Hf Hf O Gd Gd Ca O Gd Gd O O O O O Gd O Gd Ca O O O", "tags": "1110011111001010100011011001101010001010101110000111001010011011011101011112112112111111121112112111212211211121221112212111221212211211211122111111111111111111111", "positions_angstrom": [[9.002, 1.828, 15.723], [6.24, 5.794, 12.146], [3.682, 5.865, 12.75], [3.596, 3.694, 6.678], [5.059, 10.08, 8.497], [8.841, 3.852, 11.787], [4.69, 3.64, 14.634], [9.857, 9.729, 12.214], [9.19, 2.768, 12.95], [3.737, 10.261, 13.884], [6.963, 6.134, 8.265], [6.933, 4.547, 8.555], [0.4, 9.948, 11.014], [4.485, 0.013, 5.287], [5.538, 4.859, 15.255], [4.47, 0.942, 7.801], [3.463, 1.204, 13.099], [0.477, 1.61, 7.944], [4.698, 9.013, 7.35], [1.615, 8.083, 7.136], [5.12, 3.622, 13.018], [10.287, 5.903, 9.404], [4.222, 6.594, 6.63], [10.018, 3.668, 10.718], [7.52, 3.493, 10.951], [10.227, 4.294, 7.287], [6.672, 10.283, 8.664], [5.031, 9.502, 11.403], [8.83, 5.313, 12.444], [5.058, 1.201, 6.284], [0.92, 7.191, 13.464], [3.952, 9.093, 5.886], [10.038, 0.022, 9.76], [4.401, 7.62, 5.35], [2.312, 8.982, 5.927], [0.42, 6.954, 7.064], [5.139, 10.159, 14.7], [8.428, 6.353, 7.562], [4.238, 3.275, 9.765], [5.656, 6.439, 7.373], [1.355, 2.645, 12.687], [4.059, 3.789, 8.225], [2.441, 1.684, 11.937], [3.208, 2.421, 10.692], [7.07, 3.183, 9.43], [4.502, 2.638, 5.833], [7.608, 0.792, 7.765], [0.862, 3.185, 7.762], [8.03, 2.126, 8.636], [6.658, 7.111, 11.262], [9.197, 8.818, 14.761], [0.615, 4.728, 10.242], [9.959, 5.845, 7.803], [2.048, 3.235, 6.661], [1.631, 0.45, 11.307], [10.395, 0.1, 8.198], [7.082, 6.844, 9.717], [1.39, 3.783, 9.188], [3.802, 5.15, 6.029], [4.359, 9.882, 9.937], [6.278, 10.303, 11.881], [8.996, 0.065, 7.336], [0.413, 4.324, 14.423], [4.846, 4.94, 12.135], [0.916, 9.347, 7.937], [10.634, 2.875, 13.738], [5.638, 2.471, 9.676], [5.242, 7.887, 11.097], [6.688, 1.162, 6.449], [1.344, 5.541, 11.4], [2.917, 7.122, 7.545], [7.766, 7.878, 12.106], [4.398, -0.306, 20.508], [3.431, 6.27, 17.935], [9.978, 9.128, 19.93], [7.35, -0.22, 24.604], [10.024, 4.755, 16.642], [10.081, 8.96, 17.226], [9.28, 5.556, 22.964], [9.08, 4.378, 18.409], [1.152, 3.649, 17.092], [10.544, 3.516, 22.223], [4.404, 0.576, 17.524], [10.659, -0.022, 18.501], [2.051, 5.546, 13.939], [6.727, 7.505, 20.077], [3.207, 9.997, 18.824], [7.715, 5.685, 19.552], [0.854, 1.96, 21.131], [5.878, 5.356, 23.474], [9.401, 6.618, 20.616], [6.24, 1.806, 21.583], [7.146, 3.694, 19.908], [4.191, 8.947, 23.432], [4.726, 6.755, 19.399], [0.495, 5.436, 21.666], [8.217, 7.134, 22.258], [1.854, 3.322, 20.043], [6.653, 2.347, 17.507], [4.761, 2.352, 20.237], [7.262, 4.357, 24.448], [3.685, 3.465, 17.647], [0.982, 7.057, 22.728], [6.11, 9.398, 23.414], [8.24, 8.12, 16.391], [7.047, 9.663, 17.182], [8.024, 2.222, 22.514], [6.943, 5.63, 21.688], [4.089, 4.804, 19.856], [3.941, 7.363, 21.054], [2.602, 2.019, 22.349], [6.095, 5.494, 18.353], [3.354, 0.091, 22.176], [6.676, 7.427, 23.584], [9.327, 1.295, 17.236], [2.236, 4.79, 18.448], [1.79, 0.602, 17.654], [6.996, -0.188, 21.797], [5.236, 3.643, 22.451], [2.623, 6.76, 15.272], [4.124, 6.088, 23.976], [3.522, 3.613, 21.427], [7.212, 1.167, 19.824], [10.534, 7.391, 18.786], [9.159, 8.813, 22.875], [10.503, 0.348, 22.319], [1.812, 0.268, 20.328], [9.515, 1.943, 24.553], [4.632, 8.539, 18.438], [2.451, 5.182, 21.942], [5.071, 0.834, 23.0], [5.358, 3.521, 18.693], [1.132, 5.969, 19.784], [8.792, 0.472, 23.435], [6.739, 7.377, 15.301], [10.796, 8.988, 21.763], [8.916, 3.599, 23.649], [9.98, 1.588, 19.672], [1.666, 8.708, 18.646], [8.678, 3.43, 15.718], [3.074, 7.215, 22.732], [2.069, 9.146, 22.48], [8.316, 2.423, 18.79], [5.966, 0.716, 16.311], [7.788, 0.989, 15.048], [7.97, 9.949, 13.317], [7.488, 5.521, 14.423], [2.82, 7.424, 11.298], [0.736, 6.246, 17.268], [9.968, 7.275, 11.939], [2.672, 2.087, 16.332], [10.463, 1.705, 14.877], [2.466, 9.914, 14.8], [9.115, 6.248, 15.628], [8.588, 7.027, 18.14], [4.472, 4.678, 10.577], [6.436, 9.605, 19.48], [3.082, 3.894, 14.695], [0.979, 8.343, 15.421], [4.671, 6.898, 16.178], [3.821, 9.292, 12.513], [0.966, 8.461, 10.695], [4.883, 2.22, 15.344]]}, "run_times": ["melt and quench of 2 cells with the learned potential PET-MAD, 64 runs (163 atoms): 2,271 to 5,568 s each on 4 vCPUs (AMD EPYC, Intel Xeon).", "r²SCAN relaxation in VASP, 127 runs (163 atoms): 936 to 10,244 s each on 16 vCPUs (AMD EPYC, Intel Xeon).", "HSE06 single point in VASP, 4 runs (163 atoms): 1,462 to 2,427 s each on 16 vCPUs (AMD EPYC, Intel Xeon)."]}